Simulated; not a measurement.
{"formula": "PtGaAl4", "space_group": "I4_1/amd", "property": "relaxed structure and formation energy", "method": {"name": "r²SCAN", "program": "dft", "known_error": "On alloys and other crystals with few anions or none in our tests, it missed measured formation enthalpies by 0.05 eV per atom and volumes by 1.5% on average. Its competing phases and elements may have used any of our builds. Put on one zero, their energies agreed within 0.13 meV per atom in nine of ten, but about one magnetic run in fifty ended in another state."}, "notes": ["A learned potential took the relaxation's first steps, and DFT finished it. No distortion of lower symmetry was looked for, except any that an order of spins or orbitals brings, so the crystal may be unstable against one.", "The values with spin–orbit coupling rest on a further run, with no atom moved. All the others leave it out.", "The hull is built from a list of measured and predicted phases of these elements, in the same method. Most of those were relaxed by a learned potential and then loosely by DFT, which in a few left the potential's cell as it was.", "In our tests the cohesive energies of 22 transition metals missed by 0.4 eV per atom on average, and a compound carries its elements' errors in proportion.", "The states at the Fermi level are averaged over about 0.1 eV.", "The formation energy is relative to fcc Pt, α-Ga and fcc Al.", "Our list of phases has no other structure of this formula, so none was compared."], "structure": {"origin_choice": 2, "cell": {"a": 5.952, "c": 11.906}, "sites": [["Pt", "4a", 0, 0.75, 0.125], ["Ga", "4b", 0, 0.25, 0.375], ["Al", "16f", 0.2378, 0, 0]], "relaxed_in": "r²SCAN", "before_relaxation": {"source": "a calculated one from the Alexandria database", "space_group": "Imma", "cell": {"a": 5.939, "b": 6.068, "c": 11.966}, "sites": [["Pt", "4e", 0, 0.25, 0.1247], ["Ga", "4e", 0, 0.25, 0.6252], ["Al", "8f", 0.2389, 0, 0], ["Al", "8g", 0.25, 0.0128, 0.25]]}}, "values": {"formation_energy_eV_per_atom": -0.55, "energy_above_hull_meV_per_atom": 0, "cohesive_energy_eV_per_atom": 4.37, "band_gap_eV": 0.0, "states_at_fermi_level_per_eV_per_atom": 0.23, "unenhanced_sommerfeld_coefficient_mJ_per_K2_per_mol_of_atoms": 0.54, "density_g_per_cm3": 5.87, "volume_Å3_per_atom": 17.58, "magnetic_order": "none", "formation_energy_with_spin_orbit_eV_per_atom": -0.551, "band_gap_with_spin_orbit_eV": 0.0, "states_at_fermi_level_with_spin_orbit_per_eV_per_atom": 0.21, "dimensions_of_bonding": 3, "is_polar": false, "nearest_neighbours_Å": {"Pt–Al": 2.54, "Ga–Al": 2.62}, "neighbours": {"Pt": "8 Al at 2.54 Å [cube]", "Ga": "8 Al at 2.62 Å [cube]", "Al": "2 Pt at 2.54 Å, 2 Ga at 2.62 Å and 6 Al (1 at 2.83, 4 at 2.98 and 1 at 3.12 Å)"}, "lowest_mixture_of_other_formulas": [{"formula": "PtGa2Al6", "space_group": "Immm", "share_of_atoms": 0.611, "formation_energy_eV_per_atom": -0.341, "structure_is_from": "Alexandria"}, {"formula": "Pt8Al21", "space_group": "I4_1/a", "share_of_atoms": 0.358, "formation_energy_eV_per_atom": -0.809, "structure_is_from": "the Materials Project"}, {"formula": "Ga", "share_of_atoms": 0.031}], "energy_above_that_mixture_meV_per_atom": -52}, "notes_on_the_results": {"notes": ["The crystal's relaxation began in space group Imma with 12 atoms in the primitive cell, and ended within 0.03 Å of the higher symmetry of space group I4_1/amd.", "The relaxed crystal is itself among the listed phases, one from Alexandria.", "No moments survive from a start with parallel spins."]}, "run_times": {"relaxation_and_ground_state": ["The learned potential PET-MAD, first guess at the structure, which DFT may not use (12 atoms): 10 s on 4 vCPUs (AMD EPYC).", "r²SCAN single point, 3 runs (12 atoms): from 9 s (144 k-points, light settings) to 15 s (144 k-points, spin-polarised, light settings) on 4 vCPUs (AMD EPYC), summing to 36 s.", "r²SCAN relaxation, 2 runs (12 atoms): 10 s (200 k-points, 6 steps) and 10 s (432 k-points, 4 steps) on 16 vCPUs (AMD EPYC).", "r²SCAN single point with band energies (12 atoms, 200 k-points, bands at 185 k-points): 8 s on 16 vCPUs (AMD EPYC).", "r²SCAN single point with density of states (12 atoms, 5×5×5 k-mesh, 10×10×10 k-mesh for the density of states): 7 s on 16 vCPUs (AMD EPYC).", "r²SCAN+SOC single point with density of states (12 atoms, 5×5×5 k-mesh, 10×10×10 k-mesh for the density of states): 15 s on 16 vCPUs (AMD EPYC).", "Together these used 16 vCPU-minutes."]}}